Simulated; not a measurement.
{"material": "amorphous SiO₂/largely crystalline HfO₂ with an oxide layer of Mg", "family": "dipole layers between amorphous silica and largely crystalline hafnia", "design": {"dopant": "Mg", "codopant": null, "share": 50}, "added_cations_1e14_per_cm2": {"Mg": 7.26}, "method": "Learned potentials made this structure. NEP89 quenched the two films, and PET-MAD relaxed them, and then, with every mass set to 25 u, melted the middle of the stack at 5000 K, held it at 3200 K for 4.5 ps, cooled it to 1400 K in 9 ps and then to 100 K, and relaxed it. r²SCAN at 500 eV (PAW, Γ point, dipole correction) then relaxed it for up to 12 steps, towards 0.12 eV/Å. Atoms tagged 0 stayed where the potentials put them, and those tagged 2 moved as one body. A threshold shift is the vacuum step of a blank, which is the same stack with a layer of HfO₂, less this stack's.", "check_against_measurements": "This method missed its check: for six elements, differences between mean shifts were 0.32 V off, where 0.25 was allowed and predicting no change gives 0.44. That supports a large change's direction, and not its size. The other quantities are unchecked.", "limits": "There is no silicon channel, gate metal or fixed charge, and the layer was put at the interface by hand. The potentials have no explicit long-range electrostatics. PET-MAD's energies favour large dipoles more than r²SCAN's do, so it probably exaggerates differences between layers. The slab's free faces can set its gap.", "note": "This is one small glass. Its step scatters by about 0.8 V from glass to glass, so only the mean of many is a prediction. A state's shares are as the DFT code divides it among the atoms, and another division would give other shares.", "caution": "Some of these results are doubtful; see the notes after them.", "zero_of_the_shifts": "The blank only adds HfO₂ to HfO₂, which should shift nothing, yet its vacuum step lies 0.26 ± 0.05 V from that of the stack with no layer, for an unknown cause. So the zero of these shifts is unsure by about that much, and those from the blank were mostly more negative than the measured ones.", "threshold_shift_of_all_cells_V": {"mean": -0.404, "standard_error": 0.085, "cells": 128, "mean_from_the_stack_with_no_layer": -0.139}, "r2SCAN": {"vacuum_step_hafnia_less_silica_eV": -0.715, "slab_gap_eV": 3.907, "highest_filled_state_shares": {"O": 0.96, "Si": 0.02, "Hf": 0.01, "Mg": 0.02}, "lowest_empty_state_shares": {"O": 0.41, "Si": 0.0, "Hf": 0.59, "Mg": 0.0}, "threshold_shift_V": -0.778, "largest_force_left_eV_per_angstrom": 0.114, "dopants": {"Mg": {"effective_coordination_number": 3.94, "oxygen_bond_angstrom": 2.023, "share_of_its_oxygens_on_Si": 0.59, "share_of_its_oxygens_on_Hf": 0.56}}, "Si_O_Si_bridges": 39, "oxygens_on_one_Si": 18, "O_O_bonds": 0}, "HSE06_on_that_structure": {"vacuum_step_hafnia_less_silica_eV": -0.818, "slab_gap_eV": 5.012}, "structure_from_the_learned_potentials": {"cell_angstrom": [10.5, 10.5, 28.0], "elements": "O Si Si O O Si Si O O Si O O Si O O O O O Si O O O O O O O O O Si O O Si O O O Si Si O O O Si O O O Si O O Si O O Si Si Si O Si O O O O Si O O Si Si Si O Si Si O O O O Hf Hf O Hf Hf O O O Hf Hf O O O O O O O O O O Hf O O O Hf Hf Hf O O O O O O Hf O Hf O O O O O O O O O Hf Hf Hf O O O Hf O O O Hf O O Hf Hf Hf O O Hf O O Hf O O Hf O Hf O O Mg Mg O O O Mg O Mg O O Mg Mg Mg Mg", "tags": "1000101111101001001100001010101011101111000010000101110001101010001001101211121122121222121222211212211122211212112222212111111212112122221111221111111111111111", "positions_angstrom": [[9.865, 0.021, 9.957], [2.773, 7.508, 6.078], [5.548, 6.995, 6.882], [3.584, 1.217, 7.823], [1.996, 1.543, 10.099], [3.217, 6.475, 8.588], [10.247, 4.901, 10.632], [2.954, 2.588, 12.286], [3.882, 10.142, 9.906], [4.658, 10.028, 13.276], [8.358, 2.47, 9.164], [2.497, 7.604, 7.677], [1.605, 2.506, 11.391], [8.548, 8.969, 5.92], [0.393, 4.509, 6.656], [0.013, 5.313, 14.213], [6.854, 7.806, 7.394], [10.115, 5.268, 9.02], [3.419, 1.103, 9.417], [4.414, 5.978, 12.605], [9.142, 8.653, 8.49], [6.147, 5.694, 6.12], [2.276, 0.732, 5.69], [8.913, 0.657, 7.457], [1.061, 3.94, 10.813], [10.33, 0.14, 5.313], [0.436, 1.895, 12.355], [8.212, 4.478, 7.364], [0.337, 1.599, 13.966], [4.796, 1.503, 5.54], [8.952, 4.04, 11.133], [2.027, 4.667, 6.61], [3.264, 6.875, 10.219], [7.986, 9.265, 11.684], [4.41, 2.389, 9.887], [0.05, 9.358, 8.911], [5.386, 3.662, 9.569], [3.997, 0.7, 14.213], [5.359, 0.323, 12.041], [3.47, 4.97, 14.85], [6.69, 4.342, 6.821], [7.545, 0.778, 5.197], [4.416, 7.71, 5.926], [2.776, 3.269, 6.2], [8.526, 10.471, 10.864], [5.593, 3.934, 7.963], [2.401, 5.958, 5.642], [9.656, 5.201, 7.472], [9.346, 6.672, 6.861], [8.343, 1.441, 11.6], [8.824, 0.057, 5.925], [4.669, 6.42, 11.075], [10.245, 6.559, 13.258], [1.02, 8.572, 9.863], [1.202, 10.078, 6.018], [2.55, 5.073, 8.098], [4.798, 6.534, 8.242], [10.155, 6.148, 11.636], [4.928, 5.004, 10.295], [6.364, 1.635, 5.954], [6.508, 3.152, 10.709], [6.475, 1.238, 7.536], [8.107, 2.778, 10.737], [3.366, 1.736, 6.307], [7.773, 1.135, 8.519], [0.888, 9.844, 7.608], [4.8, 5.066, 13.897], [8.456, 7.984, 7.186], [6.737, 3.186, 5.709], [5.686, 7.648, 11.086], [7.283, 0.1, 9.668], [1.851, 8.677, 5.424], [3.308, 3.906, 17.706], [4.625, 2.177, 22.378], [3.699, 2.246, 16.32], [5.587, 1.608, 17.08], [0.88, 8.712, 18.584], [2.874, 1.029, 22.802], [1.356, 2.67, 14.695], [6.082, 5.598, 14.706], [2.872, 10.095, 21.274], [6.377, 10.093, 21.272], [2.564, 2.436, 18.675], [4.624, 3.43, 20.796], [3.312, 9.172, 12.755], [6.376, 8.72, 22.742], [9.875, 8.72, 22.754], [8.135, 8.682, 20.791], [5.829, 9.106, 13.987], [2.872, 6.282, 22.803], [2.725, 7.747, 18.074], [4.624, 0.706, 20.987], [9.872, 4.84, 21.278], [8.124, 5.958, 20.983], [6.375, 1.028, 22.801], [2.588, 10.141, 19.217], [6.525, 5.192, 16.638], [4.624, 7.428, 22.374], [2.607, 6.611, 16.218], [1.116, 8.682, 20.791], [8.127, 3.432, 20.794], [9.79, 7.663, 18.196], [5.118, 10.189, 17.216], [0.9, 7.69, 15.861], [1.123, 0.709, 20.985], [2.871, 4.841, 21.281], [4.623, 5.955, 20.988], [1.102, 1.143, 18.696], [5.032, 3.478, 13.515], [6.376, 3.47, 22.749], [1.047, 7.581, 13.14], [8.126, 0.709, 20.982], [5.352, 3.649, 17.403], [6.77, 1.196, 15.601], [1.123, 3.431, 20.798], [2.87, 8.721, 22.742], [6.374, 6.28, 22.801], [8.126, 2.176, 22.376], [6.374, 4.842, 21.278], [1.819, 8.914, 14.304], [4.625, 8.68, 20.791], [8.148, 3.957, 16.667], [4.537, 6.136, 17.146], [8.12, 6.775, 18.912], [6.924, 4.979, 18.924], [10.151, 10.202, 19.234], [7.365, 1.667, 18.108], [8.126, 7.428, 22.374], [7.745, 6.748, 16.894], [9.87, 3.468, 22.752], [8.626, 1.079, 16.439], [3.345, 2.586, 14.42], [1.121, 7.429, 22.375], [3.22, 5.224, 19.221], [9.871, 6.276, 22.803], [9.874, 10.09, 21.276], [9.874, 1.025, 22.803], [1.122, 5.956, 20.987], [4.398, 6.924, 19.009], [6.262, 7.527, 19.055], [0.807, 0.082, 14.192], [8.432, 3.462, 18.585], [2.874, 3.471, 22.754], [1.123, 2.175, 22.38], [8.951, 7.398, 13.867], [9.989, 2.166, 17.813], [4.978, 2.236, 11.938], [9.295, 7.802, 16.003], [1.738, 4.828, 16.786], [9.56, 5.013, 19.168], [9.491, 1.908, 14.806], [3.274, 9.666, 17.263], [8.42, 9.648, 16.189], [2.588, 8.8, 10.859], [3.34, 8.412, 15.515], [1.273, 10.237, 17.195], [5.775, 9.563, 10.568], [0.207, 4.08, 15.622], [6.415, 9.606, 15.795], [7.306, 8.093, 13.003]]}, "structure_after_r2SCAN": {"cell_angstrom": [10.5, 10.5, 28.0], "elements": "O Si Si O O Si Si O O Si O O Si O O O O O Si O O O O O O O O O Si O O Si O O O Si Si O O O Si O O O Si O O Si O O Si Si Si O Si O O O O Si O O Si Si Si O Si Si O O O O Hf Hf O Hf Hf O O O Hf Hf O O O O O O O O O O Hf O O O Hf Hf Hf O O O O O O Hf O Hf O O O O O O O O O Hf Hf Hf O O O Hf O O O Hf O O Hf Hf Hf O O Hf O O Hf O O Hf O Hf O O Mg Mg O O O Mg O Mg O O Mg Mg Mg Mg", "tags": "1000101111101001001100001010101011101111000010000101110001101010001001101211121122121222121222211212211122211212112222212111111212112122221111221111111111111111", "positions_angstrom": [[9.876, 0.03, 9.944], [2.773, 7.508, 6.078], [5.548, 6.995, 6.882], [3.584, 1.217, 7.823], [2.044, 1.607, 10.026], [3.217, 6.475, 8.588], [10.326, 4.927, 10.612], [3.043, 2.61, 12.208], [3.88, 10.118, 9.884], [4.744, 9.997, 13.207], [8.375, 2.468, 9.153], [2.497, 7.604, 7.677], [1.705, 2.604, 11.296], [8.548, 8.969, 5.92], [0.393, 4.509, 6.656], [0.252, 5.441, 14.117], [6.854, 7.806, 7.394], [10.115, 5.268, 9.02], [3.463, 1.092, 9.41], [4.347, 5.924, 12.562], [9.142, 8.653, 8.49], [6.147, 5.694, 6.12], [2.276, 0.732, 5.69], [8.913, 0.657, 7.457], [1.206, 4.058, 10.738], [10.33, 0.14, 5.313], [0.477, 2.061, 12.206], [8.212, 4.478, 7.364], [0.4, 1.72, 13.796], [4.796, 1.503, 5.54], [9.074, 4.016, 11.134], [2.027, 4.667, 6.61], [3.254, 6.874, 10.208], [8.025, 9.234, 11.651], [4.526, 2.319, 9.877], [0.05, 9.358, 8.911], [5.418, 3.654, 9.568], [4.053, 0.676, 14.119], [5.452, 0.283, 11.973], [3.677, 4.88, 14.847], [6.69, 4.342, 6.821], [7.545, 0.778, 5.197], [4.416, 7.71, 5.926], [2.776, 3.269, 6.2], [8.536, 10.465, 10.854], [5.593, 3.934, 7.963], [2.401, 5.958, 5.642], [9.656, 5.201, 7.472], [9.346, 6.672, 6.861], [8.348, 1.442, 11.581], [8.824, 0.057, 5.925], [4.646, 6.391, 11.05], [10.393, 6.66, 13.16], [1.015, 8.553, 9.845], [1.202, 10.078, 6.018], [2.55, 5.073, 8.098], [4.798, 6.534, 8.242], [10.223, 6.205, 11.567], [4.869, 4.972, 10.262], [6.364, 1.635, 5.954], [6.58, 3.241, 10.699], [6.475, 1.238, 7.536], [8.167, 2.797, 10.728], [3.366, 1.736, 6.307], [7.773, 1.135, 8.519], [0.888, 9.844, 7.608], [4.924, 5.019, 13.784], [8.456, 7.984, 7.186], [6.737, 3.186, 5.709], [5.705, 7.583, 11.053], [7.291, 0.095, 9.659], [1.851, 8.677, 5.424], [3.494, 4.049, 17.414], [4.851, 2.336, 22.053], [3.837, 2.215, 16.208], [5.77, 1.71, 16.923], [1.079, 8.881, 18.215], [3.1, 1.187, 22.477], [1.44, 2.727, 14.594], [6.254, 5.658, 14.42], [3.098, 10.253, 20.95], [6.603, 10.252, 20.948], [2.735, 2.655, 18.465], [4.851, 3.589, 20.471], [3.408, 9.17, 12.657], [6.603, 8.879, 22.418], [10.101, 8.878, 22.429], [8.362, 8.841, 20.467], [5.928, 9.1, 13.916], [3.099, 6.44, 22.478], [2.925, 7.892, 17.853], [4.851, 0.864, 20.662], [10.098, 4.998, 20.954], [8.35, 6.116, 20.658], [6.602, 1.187, 22.476], [2.788, 10.318, 18.879], [6.722, 5.317, 16.369], [4.85, 7.586, 22.05], [2.793, 6.743, 16.06], [1.343, 8.84, 20.467], [8.353, 3.591, 20.47], [9.955, 7.853, 17.946], [5.359, 10.272, 17.096], [1.056, 7.861, 15.761], [1.35, 0.867, 20.661], [3.097, 5.0, 20.956], [4.849, 6.114, 20.664], [1.335, 1.304, 18.368], [5.159, 3.436, 13.422], [6.602, 3.628, 22.424], [1.146, 7.737, 13.011], [8.353, 0.867, 20.658], [5.533, 3.775, 17.058], [6.896, 1.282, 15.421], [1.35, 3.589, 20.474], [3.096, 8.879, 22.418], [6.6, 6.438, 22.477], [8.353, 2.334, 22.052], [6.6, 5.0, 20.953], [1.899, 9.066, 14.212], [4.852, 8.839, 20.467], [8.381, 4.118, 16.376], [4.774, 6.344, 16.86], [8.322, 6.942, 18.631], [7.115, 5.117, 18.618], [10.38, 10.385, 18.891], [7.567, 1.835, 17.889], [8.352, 7.586, 22.049], [7.902, 6.9, 16.627], [10.096, 3.626, 22.428], [8.77, 1.195, 16.221], [3.429, 2.584, 14.326], [1.347, 7.587, 22.051], [3.476, 5.379, 18.904], [10.097, 6.435, 22.479], [10.101, 10.248, 20.952], [10.1, 1.183, 22.479], [1.348, 6.115, 20.663], [4.637, 7.107, 18.733], [6.491, 7.706, 18.781], [0.846, 0.19, 13.943], [8.668, 3.625, 18.295], [3.1, 3.629, 22.429], [1.35, 2.333, 22.056], [9.081, 7.449, 13.775], [10.206, 2.346, 17.481], [5.093, 2.18, 11.896], [9.45, 7.916, 15.799], [1.865, 5.001, 16.625], [9.781, 5.179, 18.844], [9.528, 2.023, 14.568], [3.499, 9.847, 16.973], [8.604, 9.768, 15.989], [2.564, 8.782, 10.862], [3.489, 8.528, 15.315], [1.509, 10.407, 16.828], [5.776, 9.504, 10.516], [0.301, 4.199, 15.547], [6.609, 9.668, 15.663], [7.367, 8.028, 12.949]]}, "notes_on_the_results": {"known_limit": "The melt's height was fixed by an assumed volume for each oxide, mostly near its crystal's, so the added thickness largely repeats that input, and says little about which volumes suit a glass. Also, the blank's own HfO₂ opens about two Si–O–Si bridges a cell, and leaves about four more oxygens on one Si, so a gain in bridges against the blank needn't mean that a layer makes any. "}, "run_times": ["melt and quench of 2 cells with the learned potential PET-MAD, 64 runs (160 atoms): 1,959 to 4,689 s each on 4 vCPUs (AMD EPYC, Intel Xeon).", "r²SCAN relaxation, 128 runs (160 atoms): 95 to 532 s each on 16 vCPUs (AMD EPYC, Intel Xeon).", "HSE06 single point, 4 runs (160 atoms): 400 to 609 s each on 16 vCPUs (AMD EPYC, Intel Xeon)."]}